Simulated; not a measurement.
{"formula": "Hf4ZnGe", "space_group": "P4/mcc", "property": "plasma frequency and Fermi velocity", "method": {"name": "r²SCAN", "program": "The DFT code and BoltzTraP2 26.3.1", "known_error": "In our tests on 28 metals, its plasma frequencies missed the measured ones by 13% in the median and were mostly too high, most of all in the magnets Fe and FeSn, at 1.7 and 2.6 times the measured."}, "notes": ["BoltzTraP2 interpolated the bands from 576 irreducible k-points. The sums over the Fermi surface are at 300 K, without spin–orbit coupling. The plasma frequency is Drude's, unscreened. All electrons are taken to have one mean free path λ, which isn't calculated. Correlations that make electrons heavier are left out."], "values": {"plasma_frequency_eV": 3.21, "rms_fermi_velocity_1e5_m_per_s": 3.01, "resistivity_times_mean_free_path_1e-16_ohm_m2": 15.6, "lowest_plasma_frequency_eV": 2.66, "highest_plasma_frequency_eV": 4.08, "resistivity_times_mean_free_path_along_best_axis_1e-16_ohm_m2": 10.1, "resistivity_times_mean_free_path_along_worst_axis_1e-16_ohm_m2": 21.6}, "structure": {"cell": {"a": 6.647, "c": 5.237}, "sites": [["Hf", "8m", 0.154, 0.3469, 0], ["Zn", "2a", 0, 0, 0.25], ["Ge", "2c", 0.5, 0.5, 0.25]], "relaxed_in": "r²SCAN", "starting_structure": "a calculated one from the Alexandria database"}, "ground_state": {"method": "r²SCAN", "program": "dft", "energy_above_hull_meV_per_atom": 41, "magnetic_order": "none"}, "notes_on_the_results": {"notes": ["The plasma frequency is 2.66 eV in the ab plane and 4.08 along c, with a root mean square of 3.21. On their own k-mesh, these sums have 0.84 states per eV and atom at the Fermi level.", "The resistivity times λ is 21.6 × 10⁻¹⁶ Ω m² in the ab plane and 10.1 along c, with a harmonic mean of 15.6."]}, "run_times": {"this_property": ["r²SCAN single point with band energies (12 atoms, 180 k-points, bands at 42 k-points): 47 s on 4 vCPUs (Intel Xeon).", "r²SCAN single point with band energies, 6 runs (12 atoms, 180 k-points): from 17 s (bands at 100 k-points) to 57 s (bands at 576 k-points) on 16 vCPUs (Intel Xeon), summing to 4.2 min.", "BoltzTraP2, band interpolation and Boltzmann transport, 4 runs (12 atoms, 10 bands): from 2 s (42 irreducible k-points) to 6 s (576 irreducible k-points) on 4 vCPUs (AMD EPYC), summing to 13 s.", "Together these used 71 vCPU-minutes."]}}